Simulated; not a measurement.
{"formula": "Rb2HfI4Br2", "space_group": "I4/mmm", "property": "spin–orbit splittings at the band edges", "method": {"name": "r²SCAN with spin–orbit coupling", "program": "dft", "known_error": "In our tests on 11 semiconductors with no atom heavier than tellurium, r²SCAN's split-off energies were typically 5% under the measured ones (in Carrier and Wei, arXiv:cond-mat/0403409), while its gaps are usually too narrow, and its spin splittings have had only one test against measurement (Sakano et al., arXiv:1205.3005)."}, "notes": ["The bands, and so the gap, were made self-consistent with spin–orbit coupling, with no atom moved.", "The crystal has an inversion, which with time reversal keeps every level twofold, so no band's spins are split.", "The remaining notes are on the crystal's structure and ground state.", "The gap of a halide in r²SCAN+rVV10 is typically 25 to 35% too narrow, by our tests.", "With spin–orbit coupling a gap in r²SCAN+rVV10 is usually too narrow, so it needn't be nearer the real one than the gap without."], "structure": {"cell": {"a": 8.149, "c": 10.539}, "sites": [["Rb", "4d", 0, 0.5, 0.25], ["Hf", "2a", 0, 0, 0], ["I", "8h", 0.2479, 0.2479, 0], ["Br", "4e", 0, 0, 0.2443]], "relaxed_in": "r²SCAN+rVV10", "starting_structure": "a calculated one, made by putting other elements into a structure from the Materials Project or the Crystallography Open Database and relaxing it with the learned potential PET-OMat"}, "values": {"r²SCAN_gap_without_the_coupling_eV": 2.46, "r²SCAN_gap_with_the_coupling_eV": 2.29, "valence_top_at": "Γ", "conduction_bottom_at": "Γ", "valence_spin_splitting_meV": 0, "valence_spin_splitting_coefficient_α_eV_Å": 0, "conduction_split_off_energy_eV": 0.28, "conduction_spin_splitting_meV": 0, "conduction_spin_splitting_coefficient_α_eV_Å": 0}, "ground_state": {"method": "r²SCAN+rVV10", "program": "dft", "energy_above_hull_meV_per_atom": 8, "magnetic_order": "none"}, "notes_on_the_results": {"notes": ["Without the coupling, the conduction edge at Γ has three levels within 289 meV. With it, the second pair of levels there lies 228 meV higher than the first, and the third 463 meV higher. That fits one threefold level which the crystal field has split, with a split-off energy of 283 meV, though the levels' orbitals weren't examined.", "Without the coupling, the valence edge isn't a threefold level that lies clear of the other bands, so it gets no split-off energy.", "The remaining notes are on the crystal's structure and ground state.", "The crystal's relaxation began in space group I4/m with 9 atoms in the primitive cell, and ended within 0.03 Å of the higher symmetry of space group I4/mmm."]}, "run_times": {"this_property": ["r²SCAN single point, 2 runs (9 atoms): 8 s (3×3×3 k-mesh) and 17 s (5×5×5 k-mesh) on 4 vCPUs (Intel Xeon).", "r²SCAN single point with band energies, 2 runs (9 atoms, 3×3×3 k-mesh): 12 s (bands at 13 k-points) and 19 s (bands at 36 k-points) on 4 vCPUs (Intel Xeon).", "r²SCAN+SOC single point with band energies (9 atoms, 3×3×3 k-mesh, with a search for the band edges over many further k-points): 13 s on 16 vCPUs (Intel Xeon).", "Together these used 7.2 vCPU-minutes."]}}